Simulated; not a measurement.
{"title": "Diffusion of Bi through Ni₂Al₃, by Al vacancies", "series": ["Bi in intermetallic compounds, on a host atom's site", "Guests in Ni₂Al₃, on the Al site"], "method": "Plane-wave PAW DFT in our DFT code, in a neutral periodic cell of the ideal crystal, of fixed size, at 0 K, with no zero-point energy or spin–orbit coupling. The learned potential PET-MAD-S 1.6 proposed starting structures, and gives none of the values. r²SCAN relaxed them with quicker settings: a 2×2×2 k-mesh, a smearing of 0.2 eV, coarser grids, larger cores for a host's late metals, and plane waves that fade out around 390 eV. r²SCAN's energies are single points at those structures, on a 6×6×6 mesh (interpolated from a coarser one) with that cutoff at 510 eV and a search for lower electronic and magnetic states, and are extrapolated from a smearing of 0.1 eV to none. PBEsol, RPBE and optB86b-vdW gave single points on the coarse mesh, with spin only where r²SCAN has moments and with those structures stretched to each one's own lattice, and take r²SCAN's correction for the mesh.", "search": "The potential found 27 forms and tried 88 paths between them. r²SCAN then made 17 relaxations, screened the saddles that could matter by single points, and made 6 climbing-image elastic bands, from bent starts. No saddle's vibrations were calculated. The search allows one vacancy, within 5.2 Å of the guest, and at most one host atom on a wrong site, so it leaves out clusters of vacancies. This is diffusion through the perfect lattice, while in a real film grain boundaries are often much faster.", "definitions": "The migration barrier is the highest saddle of the lowest path found on which the guest can travel without end, over the defect's lowest form. The pair has to travel as a whole, so the vacancy must also get round the guest, or leave it and come back. A binding energy is positive where the two attract. The activation energies are the highest saddle over the lone guest on its site, with and without the cost of making the vacancy, and hold at low temperature while few guests are paired. But where a vacancy costs less than the binding energy, most guests on these sites are paired in equilibrium, so the one with equilibrium vacancies counts from the pair, and equals the migration barrier. Clusters aren't allowed for. A guest that prefers another sort of site has to pay that difference too. A removed host atom goes to a reservoir at either of two limits. Each is where the host meets that pure element (face-centred cubic Ni; face-centred cubic Al) or, if that comes first, where the other element's vacancies cost nothing. Each method has its own limits, which are named as in r²SCAN. These are outer bounds, which ignore antisites, the host's other compounds and any that the guest would form. A relaxation volume is by how much the defect would swell the crystal at a fixed shape (which the bulk modulus also assumes), and directions are on the conventional cell's three axes.", "known_errors": "Against measurements, the main method's activation energies with equilibrium vacancies, taken at a pure element's chemical potential or midway between the two and not at these records' narrower limits, were 51% off on average (2.25 eV, and at worst 101% too high, for Mo in MoSi₂) for 10 cases in TiC, ZrC, NbC, NiAl, MoSi₂, TiSi₂, CoSi₂ and TiN, and 9 were too high. That misses our mark for the values. The other functionals erred alike. The cell's size and the search's limits explain a part. The rest, which wasn't tested, is probably that real samples are off stoichiometry, and diffuse by clusters of defects or along boundaries. So diffusion in a real film may be many decades faster. The barrier wasn't checked apart from the other terms. In tests, a final mesh 1.6 times as dense moved 9 barriers by 0.01 eV on average (0.4% of their size, and 0.03 eV at most), and 21 vacancies' formation energies by 0.03 eV on average (1.4% of their size, and 0.13 eV at most). Cells of twice the size moved 14 barriers by 0.09 eV on average (3.0% of their size, and 0.39 eV at most), and 12 vacancies' formation energies by 0.07 eV on average (2.3% of their size, and 0.29 eV at most). VASP in our DFT code's place moved 7 barriers by 0.01 eV on average (0.3% of their size, and 0.02 eV at most), and 4 vacancies' formation energies by 0.01 eV on average (0.3% of their size, and 0.02 eV at most). The search can miss a lower path or form. Of 53 routes that a test searched again, twice as hard and with other potentials, 4 ended with a saddle or a resting form over 0.1 eV lower, and 2 with one that much higher, by up to 23% of the barrier. Binding energies are less sure in proportion. The denser mesh moved 7 of them by 0.03 eV on average (9% of their size, and 0.06 eV at most), and the larger cells moved 10 by 0.04 eV (10%, and 0.14 eV at most).", "doubts": ["Some of these results are doubtful; see the notes after them."], "host": {"name": "Ni₂Al₃", "structure": "Ni₂Al₃ type", "space_group": "P-3m1 (164)", "r²SCAN lattice constants, Å": [4.005, 4.005, 4.869], "r²SCAN bulk modulus, GPa": 145, "supercell": "90 sites, at least 11.96 Å from their images", "formation energy, eV per atom": {"r²SCAN": -0.64, "PBEsol": -0.62, "RPBE": -0.6, "optB86b-vdW": -0.62}, "r²SCAN mean Bader charges, e": {"Ni": -2.75, "Al": 1.83}, "r²SCAN chemical potentials, in eV from the pure elements'": {"Ni-rich": {"Ni": 0.0, "Al": -1.06}, "Al-rich": {"Ni": -1.6, "Al": 0.0}}}, "values": {"migration barrier, eV": {"r²SCAN": 1.85, "PBEsol": 1.77, "RPBE": 1.68, "optB86b-vdW": 1.73}, "vacancy's formation energy, eV": {"against pure Al": {"r²SCAN": 3.22, "PBEsol": 3.15, "RPBE": 2.77, "optB86b-vdW": 2.96}, "Ni-rich": {"r²SCAN": 2.15, "PBEsol": 2.12, "RPBE": 1.78, "optB86b-vdW": 1.93}, "Al-rich": {"r²SCAN": 3.22, "PBEsol": 3.15, "RPBE": 2.77, "optB86b-vdW": 2.96}}, "activation energy with equilibrium vacancies, eV": {"Ni-rich": {"r²SCAN": 2.79, "PBEsol": 2.57, "RPBE": 2.33, "optB86b-vdW": 2.4}, "Al-rich": {"r²SCAN": 3.86, "PBEsol": 3.6, "RPBE": 3.33, "optB86b-vdW": 3.42}}, "binding energy of the lowest pair, eV": {"r²SCAN": 1.21, "PBEsol": 1.32, "RPBE": 1.13, "optB86b-vdW": 1.26}, "activation energy at a fixed concentration of vacancies, eV": {"r²SCAN": 0.64, "PBEsol": 0.45, "RPBE": 0.56, "optB86b-vdW": 0.47}, "the path's highest hop that moves the guest": {"in which": "the guest moves 1.97 Å", "its top over the lowest pair, eV": {"r²SCAN": 0.96, "PBEsol": 0.93, "RPBE": 0.81, "optB86b-vdW": 0.89}}, "directions": "That barrier is for travel within the (0 0 1) plane or any equivalent. A vacancy that goes further than 5.2 Å from the guest wasn't tried, and might open more directions at that barrier.", "migration barrier in all three dimensions (an upper bound), eV": {"r²SCAN": 2.44, "PBEsol": 2.41, "RPBE": 2.23, "optB86b-vdW": 2.32}, "agreement": "r²SCAN, PBEsol, RPBE and optB86b-vdW put the migration barrier from 1.68 to 1.85 eV, a spread of 9% of r²SCAN's value."}, "rates": {"about": "Each is log₁₀ of a rate in s⁻¹, as ν exp(−E/kT) with that functional's energy. ν is 4.7 THz, the frequency in a sine-shaped well of the limiting hop's r²SCAN height, length and mass. That leaves out the entropy and the number of equivalent hops, which can add two or more decades, and an error of 0.1 eV is 0.75 decades at 400 °C.", "one pair's passages over the highest saddle": {"100 °C": {"r²SCAN": -12.3, "PBEsol": -11.2, "RPBE": -10.0, "optB86b-vdW": -10.7}, "400 °C": {"r²SCAN": -1.2, "PBEsol": -0.6, "RPBE": 0.1, "optB86b-vdW": -0.3}, "800 °C": {"r²SCAN": 4.0, "PBEsol": 4.4, "RPBE": 4.8, "optB86b-vdW": 4.6}}}, "the lowest form, in r²SCAN": {"form": "The guest is on a site of Al, 0.37 Å from its centre. Empty or shared site: Ni (2.1 Å from the guest). An atom of Ni (2.6 Å from the guest) stands on a site of Al.", "guest's nearest atoms' distances, Å": {"Ni": [2.6, 2.62, 2.74, 2.74, 2.77], "Al": [2.87, 2.87, 3.13, 3.13, 3.25]}, "guest's Bader charge, e": -0.17, "guest's Bader volume, Å³": 26.1, "guest's moment, μB": 0.0, "relaxation volume, Å³": 1.2, "atoms around the guest (x y z from it, Å)": "Ni -2.03 1.17 1.12; Ni -1.90 1.10 -1.43; Ni 0.12 -2.39 -1.33; Ni 2.13 1.10 -1.33; Ni 0.13 -0.08 -2.76; Al 0.13 -2.64 1.11; Al 2.35 1.21 1.11; Al 0.12 2.27 -2.15; Al -1.90 -1.24 -2.15; Al 2.14 -1.24 -2.11; Al -1.83 -1.14 2.74; Al 0.07 2.16 2.74"}, "the highest saddle, in r²SCAN": {"on a hop in which": "an atom of Al moves 2.35 Å", "that atom's nearest atoms' distances, Å": {"Ni": [2.23, 2.24]}, "guest's nearest atoms' distances, Å": {"Ni": [2.49, 2.57, 2.6, 2.61, 2.62], "Al": [2.86, 2.86, 2.9, 3.03, 3.05, 3.06]}, "guest's Bader charge, e": -0.27, "guest's Bader volume, Å³": 24.0, "guest's moment, μB": 0.0, "relaxation volume, Å³": 8.2, "atoms around the guest (x y z from it, Å)": "Ni 0.03 -0.02 2.49; Ni -1.97 1.17 -1.15; Ni 0.03 -0.02 -2.60; Ni 0.01 -2.36 -1.12; Ni 2.06 1.16 -1.12; Al 2.18 1.23 1.38; Al 0.01 -2.51 1.37; Al -2.28 1.20 1.32; Al -2.03 -1.18 -1.91; Al 0.02 2.34 -1.95; Al 2.06 -1.19 -1.93"}, "path": {"about": "Energies here are r²SCAN's with the quicker settings, over form A, which is the lowest with the final ones. These hops can be repeated without end, and each round advances the guest by 2.0 Å along [1 0 0] on average.", "forms": {"A": {"energy, eV": 0.0, "form": "The guest is on a site of Al, 0.37 Å from its centre. Empty or shared site: Ni (2.1 Å from the guest). An atom of Ni (2.6 Å from the guest) stands on a site of Al."}, "B": {"energy, eV": 0.34, "form": "The guest is on a site of Al, 0.38 Å from its centre. Empty site: Al (2.3 Å from the guest)."}, "C": {"energy, eV": 1.19, "form": "The guest is on a site of Al, 0.12 Å from its centre. Empty site: Al (4.0 Å from the guest)."}, "D": {"energy, eV": 1.25, "form": "The guest is on a site of Al, 0.1 Å from its centre. Empty site: Al (4.8 Å from the guest)."}}, "hops": [{"from": "B", "to": "C", "in which": "an atom of Al moves 2.31 Å", "top, eV": 1.43}, {"from": "C", "to": "D", "in which": "an atom of Al moves 2.35 Å", "top, eV": 1.86}, {"from": "D", "to": "C", "in which": "an atom of Al moves 2.35 Å", "top, eV": 1.86}, {"from": "C", "to": "B", "in which": "an atom of Al moves 2.31 Å", "top, eV": 1.43}, {"from": "B", "to": "B", "in which": "the guest moves 1.97 Å", "top, eV": 0.96}]}, "notes_on_the_results": {"doubts": ["A host atom's hop limits the path, and atoms can take wrong sites well under its top. Cycles with two host atoms on wrong sites weren't tried, so the barrier is an upper bound.", "The host's atoms are arranged otherwise in the lowest pair than round the lone vacancy. The other methods take r²SCAN's choice for each, which may itself make their binding energies differ."]}, "run_times": ["r²SCAN relaxation of the perfect supercell, in our DFT code (90 atoms): 26 s on 16 vCPUs (AMD EPYC).", "r²SCAN single points at the full cutoff, on the fine mesh with a search for lower electronic states, and on the coarse mesh, in our DFT code, 9 runs (89 to 90 atoms): 24 to 30 s each on one H100.", "single points in PBEsol, RPBE, optB86b-vdW, in our DFT code, 4 runs (89 to 90 atoms): 9 to 30 s each on one H100.", "relaxations of a reference crystal or molecule in each functional, in our DFT code, 8 runs (1 to 6 atoms): 6 to 62 s each on 8 vCPUs (AMD EPYC, Intel Xeon).", "a search for forms and paths with the learned potential PET-MAD-S 1.6, which only proposes structures (89 atoms): 1,178 s on 8 vCPUs (AMD EPYC).", "a stretch of the search for the lowest path, which is many r²SCAN relaxations and elastic bands, in our DFT code (89 atoms): 86 s on one H100.", "a search for single sites' forms with the learned potential PET-MAD-S 1.6, which only proposes structures, 2 runs (89 to 90 atoms): 120 to 449 s each on 4 vCPUs (AMD EPYC).", "r²SCAN relaxations of one site, in our DFT code, 2 runs (89 to 90 atoms): 58 to 208 s each on 8 vCPUs (AMD EPYC, AMD EPYC 9755)."]}